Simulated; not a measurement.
{"formula": "RbBiCl4", "space_group": "C2/c", "property": "refractive index and optical absorption", "method": {"name": "r²SCAN+rVV10 by independent particles, moved to HSE06's gap, without excitons, local fields, phonons or spin–orbit coupling", "program": "dft", "known_error": "In our tests on 54 crystals with direct gaps over 1.2 eV, it missed the refractive index measured below the gap by 3% on average, while Abbe numbers were about a quarter too high, and absorption near the edge was often only half the measured."}, "notes": ["If p, d or f levels of Bi form a band edge, spin–orbit coupling mixes them, which can brighten a weak or forbidden transition, though not one that parity forbids, and can shrink the spread between polarisations.", "The onsets share the error of HSE06's gap. In our tests on 56 compounds of Tl, Pb or Bi, HSE06 without spin–orbit coupling missed the measured gap by 0.5 eV on average, and was usually too wide.", "Coordinates of k are in the reciprocal axes of the conventional cell.", "The remaining notes are on the crystal's structure and ground state.", "Without spin–orbit coupling, the gap in r²SCAN+rVV10 of a compound of Pb, Bi or Po can be far wider than the real one, as it is in PbTe and Bi₂Te₃.", "With spin–orbit coupling a gap in r²SCAN+rVV10 is usually too narrow, so it needn't be nearer the real one than the gap without."], "caution": "Some of these results are doubtful; see the notes after them.", "values": {"refractive_index_at_long_wavelengths": 1.84, "electronic_permittivity": 3.38, "refractive_index_at_589_nm": 1.89, "refractive_index_at_589_nm_by_polarisation": {"at 29° from c": 1.85, "at 41° from a": 1.91, "along b": 1.92}, "birefringence_at_long_wavelengths": 0.067, "birefringence_at_589_nm": 0.07, "abbe_number": 21, "onset_of_direct_absorption_at_1_per_μm_eV": 4.68, "onset_above_band_gap_eV": 0.13, "onset_of_direct_absorption_at_10_per_μm_eV": 4.78, "direct_absorption_at_589_nm_per_μm": 0, "efficiency_of_an_ideal_solar_cell_0.5_μm_thick_by_direct_absorption_percent": 0.0}, "structure": {"cell": {"a": 7.214, "b": 18.798, "c": 6.163, "beta": 101.88}, "sites": [["Rb", "4e", 0, 0.1829, 0.25], ["Bi", "4e", 0, 0.4278, 0.25], ["Cl", "8f", 0.2185, 0.4525, 0.6582], ["Cl", "8f", 0.2389, 0.3294, 0.1853]], "relaxed_in": "r²SCAN+rVV10", "starting_structure": "a calculated one from the Open Quantum Materials Database"}, "ground_state": {"method": "r²SCAN+rVV10", "program": "dft", "energy_above_hull_meV_per_atom": 51, "magnetic_order": "none"}, "notes_on_the_results": {"notes": ["Every transition is moved up by 0.58 eV, which makes the least direct gap 4.56 eV, as in HSE06. That is also its band gap, to within 0.02 eV.", "The transition across r²SCAN+rVV10's least direct gap, at a point near k = (0.56, 0, −0.05), is weak: its Kane energy 2|p|²/m is 0.01 eV, as a mean over polarisations. The first transition at that point whose mean Kane energy is 1 eV or more lies 0.15 eV higher.", "Some polarisation reaches 1 per μm at 4.67 eV, and at 4.80 eV all of them do, a spread of 0.13 eV. The first polarisation lies at 35° from a and the last at 45° from a, 79° apart.", "Up to 12 eV, the mean ε₂, smoothed by 0.1 eV, has peaks of 3.7 at 5.0 eV, 3.2 at 5.4 eV and 7.7 at 6.2 eV.", "Spin–orbit coupling, which is left out, narrows the least direct gap by 0.96 eV, and may move the onsets by as much.", "The remaining notes are on the crystal's structure and ground state.", "The crystal's relaxation moved far from the starting structure."]}, "run_times": {"this_property": ["HSE06 single point with band energies (12 atoms, 15 k-points, bands at 7 k-points): 16 s on 16 vCPUs (Intel Xeon).", "r²SCAN+rVV10 single point with independent-particle optics (12 atoms, 40 k-points, 123 bands, k·p interpolation between the k-points): 78 s on 4 vCPUs (Intel Xeon).", "r²SCAN+rVV10 single point with independent-particle optics (12 atoms, 40 k-points, 1 k-point for the optics, 34 empty bands): 49 s on 4 vCPUs (Intel Xeon).", "Together these used 13 vCPU-minutes."]}}